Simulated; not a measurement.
{"formula": "K2LiGaAs2", "space_group": "Cmce", "property": "Bader charges", "method": {"name": "r²SCAN, with Bader's analysis of the density", "program": "our DFT code", "known_error": "In our tests on over 100 crystals, our DFT code's and VASP's mean charges of an element differed by 0.01 e in the median, and by about 0.3 e at most, in perchlorates, where our DFT code's match a calculation with all the electrons."}, "notes": ["A Bader charge is not an oxidation state: in a salt it's usually smaller, and in an alloy it also counts how the atoms share the space.", "Our own script averages the atoms' charges, and gives any maximum of the density on a bond between two like atoms of a non-metal or metalloid to those atoms.", "The remaining notes are on the crystal's structure and ground state.", "The gap in r²SCAN is typically 20 to 30% too narrow, by our tests."], "structure": {"cell": {"a": 12.453, "b": 15.299, "c": 6.23}, "sites": [["K", "8e", 0.25, 0.1731, 0.25], ["K", "8f", 0, 0.1716, 0.7184], ["Li", "8d", 0.3798, 0, 0], ["Ga", "8d", 0.1317, 0, 0], ["As", "8e", 0.25, 0.407, 0.25], ["As", "8f", 0, 0.0926, 0.2111]], "relaxed_in": "r²SCAN", "starting_structure": "a measured one from the Crystallography Open Database"}, "values": {"mean_charges_e": {"K": 0.75, "Li": 0.87, "Ga": 0.56, "As": -1.46}, "mean_basin_volumes_Å3": {"K": 22.8, "Li": 3.8, "Ga": 17.1, "As": 40.9}}, "ground_state": {"method": "r²SCAN", "program": "our DFT code", "energy_above_hull_meV_per_atom": 0, "magnetic_order": "none"}, "run_times": {"this_property": ["Our DFT code, r²SCAN single point with Bader charges (24 atoms, 72 k-points): 19 s on 16 vCPUs (AMD EPYC)."]}}